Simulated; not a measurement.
{"formula": "CuNbO3", "space_group": "C2/m", "property": "point defect", "of": {"defect": "F on O's site", "site": ["O", "4i", 0.3161, 0, 0.9803]}, "method": {"name": "HSE06 supercell at one k-point, with the atoms held where r²SCAN left them after a search in PBEsol, and corrected for its size", "program": "VASP 6.6.1, with our DFT code for the band gap and the permittivities, and pydefect 0.10.1 for the correction", "known_error": "Twenty donors' levels were 0.13 eV from measured ones on average, but the eight deeper than 0.1 eV were 0.3 off and the worst 1.2."}, "notes": ["Only the nearest neighbours are listed, so longer bonds may be left out.", "The remaining notes are on the crystal's structure and ground state.", "r²SCAN binds monovalent Cu in oxides too weakly against divalent Cu and the metal, by about 0.1 eV for each Cu atom in our test against measurement. So it makes Cu₂O unstable against CuO and Cu, though the real one is stable.", "r²SCAN puts Cu's and Ag's filled d levels too high, so such a compound's gap is typically 0.8 to 1.5 eV too narrow, and can close."], "caution": "Some of these results are doubtful; see the notes after them.", "structure": {"cell": {"a": 9.545, "b": 8.549, "c": 6.746, "beta": 90.47}, "sites": [["Cu", "4g", 0, 0.1536, 0], ["Cu", "4i", 0.2184, 0, 0.2057], ["Nb", "4h", 0, 0.2015, 0.5], ["Nb", "4i", 0.2519, 0, 0.7297], ["O", "4i", 0.1287, 0, 0.4435], ["O", "4i", 0.3161, 0, 0.9803], ["O", "8j", 0.0956, 0.1636, 0.761], ["O", "8j", 0.131, 0.3381, 0.3913]], "relaxed_in": "r²SCAN", "starting_structure": "a measured one from the Crystallography Open Database"}, "values": {"host_band_gap_eV": 2.21, "stable_charges": null, "transition_levels": [{"charges": "+1/0", "above_valence_band_eV": null, "below_conduction_band_eV": null}]}, "ground_state": {"method": "r²SCAN", "program": "our DFT code", "energy_above_hull_meV_per_atom": 32, "magnetic_order": "none"}, "notes_on_the_results": {"notes": ["Charges from +1 to −1 were calculated, in a supercell of 80 atoms whose images lie 10.9 Å apart. There, at one mean-value k-point, away from Γ, VASP relaxed ten defect structures with PBEsol, and then, with r²SCAN, the best at each charge that the defect held. A relaxation stops, often at its first step in the second functional, once it is predicted to gain under 4 meV more in the first or 8 meV in the second, and that gain is counted. One that runs out of steps may have up to 50 meV left. The size correction (after Kumagai and Oba) uses a static permittivity of 10 to 26 by axis. Of three sites it is on the one that is lowest at a charge of +1, by 0.06 and 0.21 eV in PBEsol. Its other charges were started only there, and on another site its levels may differ. Of the four sites that O has, only three were calculated.", "VASP then ran HSE06 on two of the defect's structures and on the perfect cell, with the atoms held. Those are the states that were stable in r²SCAN or might become so, and the hybrid hasn't tested any other charge. The valence-band top is the perfect cell's highest level, moved by r²SCAN's step from its k-point to the true top, and the gap of 2.2 eV is HSE06's by our DFT code.", "The study in r²SCAN has these doubts. An electron traps itself beside it by 0.37 eV, and in the perfect crystal by perhaps 0.23 eV, so the defect hardly binds it, and the energy and levels at a charge of 0 aren't counted. The hybrid ran only on its structures, so a level beside a charge of 0 isn't settled here either.", "As the Fermi level rises through the gap, the defect's charge seems to go from +1 to 0. (+1/0) isn't settled, and came out 1.76 eV above the valence-band top and 0.45 eV below the conduction-band bottom. No negative state was found to be stable in the gap (but no starting structure put a second electron into the first one's distortion).", "Counting from the valence-band top, the study from r²SCAN's energies, in the same gap, has (+1/0) at 1.83 eV. That study's energy at a charge of 0 isn't plain r²SCAN's, whose self-interaction tends to spread a carrier. The trapped electron's energy is taken from its orbital, as calculated in the same structure without that carrier. Not all of that study's levels are settled.", "At a charge of +1, it has 1 Cu at 1.86 Å and 1 Nb at 2.03 Å, where O had 1 Cu at 1.79 Å and 1 Nb at 1.79 Å. At a charge of 0, with one unpaired electron and 62% of the atoms' spin on one Nb, it has 1 Cu at 1.84 Å and 1 Nb at 2.07 Å, where O had 1 Cu at 1.79 Å and 1 Nb at 1.79 Å.", "With self-interaction taken out, the study in r²SCAN traps an electron 0.37 eV from the conduction-band bottom, at a charge of 0. Methods can differ by half an eV or more on such a carrier, even on one structure.", "At a charge of −1 the extra electrons spread widely from each of the search's usual starting structures that settled in PBEsol, whose conduction band lies too low. A DX centre isn't ruled out."]}, "run_times": {"this_property": ["Our DFT code, r²SCAN single point (20 atoms, 36 k-points): 9 s on 4 vCPUs (AMD EPYC).", "Our DFT code, HSE06 single point with band energies (20 atoms, 75 k-points, bands at 5 k-points): 4.6 min on 16 vCPUs (AMD EPYC).", "Our DFT code, r²SCAN single point with band energies (20 atoms, 72 k-points, bands at 4 k-points): 12 s on 4 vCPUs (AMD EPYC).", "Our DFT code, r²SCAN DFPT Γ-point phonons, permittivity and Born charges with their ground state (20 atoms, 96 k-points, further k-points of its own for the field's response): 1.8 min on 16 vCPUs (AMD EPYC).", "pydefect, finite-size charge corrections, 13 runs: 2 to 4 s each on 4 vCPUs, summing to 36 s.", "Its runs, timed or not, include those on the perfect crystal, and the semilocal search for the defect's structures."]}}